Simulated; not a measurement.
{"formula": "CaGa2Al4", "space_group": "Cmmm", "property": "plasma frequency and Fermi velocity", "method": {"name": "r²SCAN", "program": "The DFT code and BoltzTraP2 26.3.1", "known_error": "In our tests on 28 metals, its plasma frequencies missed the measured ones by 13% in the median and were mostly too high, most of all in the magnets Fe and FeSn, at 1.7 and 2.6 times the measured."}, "notes": ["BoltzTraP2 interpolated the bands from 5004 irreducible k-points. The sums over the Fermi surface are at 300 K, without spin–orbit coupling. The plasma frequency is Drude's, unscreened. All electrons are taken to have one mean free path λ, which isn't calculated. Correlations that make electrons heavier are left out."], "values": {"plasma_frequency_eV": 6.24, "rms_fermi_velocity_1e5_m_per_s": 8.23, "resistivity_times_mean_free_path_1e-16_ohm_m2": 11.6, "lowest_plasma_frequency_eV": 4.76, "highest_plasma_frequency_eV": 7.26, "resistivity_times_mean_free_path_along_best_axis_1e-16_ohm_m2": 9.42, "resistivity_times_mean_free_path_along_worst_axis_1e-16_ohm_m2": 14.9}, "structure": {"cell": {"a": 4.185, "b": 15.249, "c": 4.114}, "sites": [["Ca", "2a", 0, 0, 0], ["Ga", "4j", 0, 0.4181, 0.5], ["Al", "4i", 0, 0.3103, 0], ["Al", "4j", 0, 0.184, 0.5]], "relaxed_in": "r²SCAN", "starting_structure": "a calculated one from the Alexandria database"}, "ground_state": {"method": "r²SCAN", "program": "dft", "energy_above_hull_meV_per_atom": 61, "magnetic_order": "none"}, "notes_on_the_results": {"notes": ["The plasma frequency is 7.26 eV along c, 6.44 along a and 4.76 along b, with a root mean square of 6.24. On their own k-mesh, these sums have 0.41 states per eV and atom at the Fermi level.", "The resistivity times λ is 9.42 × 10⁻¹⁶ Ω m² along c, 11.8 along a and 14.9 along b, with a harmonic mean of 11.6."]}, "run_times": {"this_property": ["r²SCAN single point with band energies (7 atoms, 336 k-points, bands at 110 k-points): 19 s on 4 vCPUs (Intel Xeon).", "r²SCAN single point with band energies, 9 runs (7 atoms, 336 k-points): from 3 s (bands at 264 k-points) to 26 s (bands at 2,502 k-points) on 16 vCPUs, summing to 2.2 min.", "BoltzTraP2, band interpolation and Boltzmann transport, 4 runs (7 atoms, 5 bands): from 11 s (264 irreducible k-points) to 25 s (1,836 irreducible k-points) on 4 vCPUs (Intel Xeon), summing to 60 s.", "BoltzTraP2, band interpolation and Boltzmann transport (7 atoms, 5 bands, 5,004 irreducible k-points): 99 s on 32 vCPUs (AMD EPYC).", "Together these used 93 vCPU-minutes."]}}